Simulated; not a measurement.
{"formula": "Mn3Ta2O8", "space_group": "I4_1/a", "property": "relaxed structure and ground state", "method": {"name": "vdW-DF-cx", "program": "VASP 6.6.1", "in_general": "The crystal is relaxed with density functional theory in VASP, a plane-wave PAW code, using vdW-DF-cx, a nonlocal van der Waals functional, with spin. DFT starts from a learned potential's guess (PET-MAD or PET-OMat) where that lies near the starting structure, and from the starting structure too where the guess goes far. A few collinear magnetic orders are tried wherever a moment survives, and the relaxation keeps the starting symmetry unless such an order lowers it. All this is at 0 K, for perfectly ordered crystals, without zero-point energy, spin–orbit coupling or a Hubbard U. VASP gives the energies, forces and stresses, and our own optimiser moves the atoms and the cell, with the stress corrected for the finite cutoff.", "caveats": ["This functional's exchange is a GGA's, which makes a magnetic insulator's gap far too narrow, or closes it. In our test rev-vdW-DF2 gave NiCl₂ 1.0 eV, where HSE06 gave 4.2."]}, "notes": ["This functional's exchange is a GGA's, which makes a magnetic insulator's gap far too narrow, or closes it. In our test rev-vdW-DF2 gave NiCl₂ 1.0 eV, where HSE06 gave 4.2."], "structure": {"origin_choice": 2, "cell": {"a": 11.201, "c": 9.77}, "sites": [["Mn", "4a", 0, 0.25, 0.125], ["Mn", "4b", 0, 0.25, 0.625], ["Mn", "16f", 0.1121, 0.0414, 0.4113], ["Ta", "16f", 0.0738, 0.0539, 0.8694], ["O", "16f", 0.038, 0.3959, 0.0225], ["O", "16f", 0.0482, 0.3755, 0.4707], ["O", "16f", 0.0696, 0.4508, 0.7545], ["O", "16f", 0.1728, 0.4606, 0.2517]], "relaxed_in": "vdW-DF-cx", "starting_structure": "a measured one from the Crystallography Open Database", "before_relaxation": {"space_group": "I4_1/a", "origin_choice": 2, "cell": {"a": 11.213, "c": 9.772}, "sites": [["Mn", "4a", 0, 0.25, 0.125], ["Mn", "4b", 0, 0.25, 0.625], ["Mn", "16f", 0.1206, 0.0479, 0.4031], ["Ta", "16f", 0.0776, 0.0562, 0.8703], ["O", "16f", 0.0371, 0.3971, 0.0187], ["O", "16f", 0.0491, 0.379, 0.4598], ["O", "16f", 0.0589, 0.4478, 0.7507], ["O", "16f", 0.1828, 0.4632, 0.2421]]}}, "values": {"volume_Å3_per_atom": 11.79, "density_g_per_cm3": 7.1, "formation_energy_eV_per_atom": -2.241, "band_gap_eV": 1.61, "least_direct_gap_eV": 1.61, "magnetic_order": "antiferromagnetic", "net_spin_moment_μB_per_formula_unit": 0.0, "largest_atomic_spin_moment_μB": 4.06}, "measured": ["Measured at 100 K: a = 11.213 Å and c = 9.772 Å (Rickert et al., Inorganic Chemistry, 2015; COD 4343261). The relaxed volume is 0.2% smaller. In the measured cell, the relaxed fractional coordinates put every atom within 0.15 Å of its measured place."], "notes_on_the_results": {"notes": ["Relaxed Mn₃Ta₂O₈: space group I4_1/a, 52 atoms in the primitive cell, 11.79 Å³ per atom, 7.10 g/cm³", "Neighbours: Mn1 has 4 O at 1.96 Å [MnO₄ tetrahedron, angles 105 to 119°]. Mn2 has 8 O (4 at 2.13 and 4 at 2.70 Å). Mn3 has 6 O at 1.97 to 2.65 Å [1 more O at 2.89 Å]. Ta has 6 O at 1.93 to 2.10 Å [TaO₆ octahedron, angles 75 to 106°]. O1 has 2 Mn at 1.96 and 2.65 Å and 2 Ta at 2.03 and 2.10 Å. O2 has 1 Ta at 1.96 Å and 3 Mn (1 at 2.10, 1 at 2.13 and 1 at 2.30 Å). O3 has 1 Ta at 1.96 Å and 3 Mn (1 at 1.97, 1 at 2.02 and 1 at 2.70 Å). O4 has 2 Ta at 1.93 and 2.00 Å (151° apart) and 1 Mn at 2.54 Å. The shortest Mn–Mn distance is 3.19 Å, Ta–Ta 3.27 Å and Mn–Ta 3.31 Å.", "Formation energy: −2.241 eV per atom, from antiferromagnetic fcc Mn (space group Fm-3m, not its usual form), bcc Ta (space group Im-3m) and O₂ molecules.", "Magnetism: antiferromagnetic, with no net moment. Spins are opposed in all of the Mn3–Mn3 pairs at 3.19 Å and in all at 3.34 Å. The moments within atomic spheres, whose radii are about 0.4 of each atom's shortest bond and so grow with it, are Mn1 ±3.69, Mn2 ±4.06, Mn3 ±3.82, O1 ±0.05 μB. A doubled cell would be over our limit of 80 atoms, so spins that are one cell apart were parallel in every start.", "This is the lowest state found from eight collinear starts. On the structure relaxed from parallel spins, rougher runs with fewer k-points give the states these energies in meV per Mn, by the share of pairs that are opposed: this order (all of Mn3–Mn3 at 3.27 Å, all of Mn2–Mn3 at 3.40 Å and none of Mn1–Mn3 at 3.85 Å), −66; all of Mn3–Mn3 at 3.27 Å, all of Mn2–Mn3 at 3.40 Å and all of Mn1–Mn3 at 3.85 Å, −65; all of Mn3–Mn3 at 3.27 Å, none of Mn2–Mn3 at 3.40 Å and none of Mn1–Mn3 at 3.85 Å, −57; parallel, 0. With each relaxed and with the full k-points, this state lies 71 meV per Mn below parallel spins. The list leaves out further states, from −56 up.", "Band gap (vdW-DF-cx): 1.61 eV, direct, at Γ. The valence bands are as high at a point near k = (0.08, 0.42, 0), to within 0.01 eV. Here k is in the reciprocal axes of the conventional cell."]}, "run_times": {"this_calculation": ["The learned potential PET-OMat, first guess at the structure, which DFT may not use (52 atoms): 11 s on 4 vCPUs (Intel Xeon).", "VASP, vdW-DF-cx single point, 11 runs (52 atoms, spin-polarised): from 7.5 min to 27 min (both of those: 2×2×2 k-mesh, light settings) on 32 vCPUs, summing to 2.5 h.", "The learned potential PET-OMat, finite-difference Hessian to precondition DFT's relaxation, 2 runs (52 atoms): 14 to 17 s each on 4 vCPUs.", "VASP, vdW-DF-cx relaxation, 2 runs (52 atoms, 2×2×2 k-mesh, spin-polarised): 35 min (5 steps) and 5.0 h (6 steps) on 32 vCPUs (AMD EPYC).", "VASP, vdW-DF-cx single point with band energies (52 atoms, 32 k-points, bands at 44 k-points, spin-polarised): 74 min on 32 vCPUs (AMD EPYC).", "Together these used 297 vCPU-hours."]}}